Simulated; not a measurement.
{"formula": "Rb3PuV2O8", "space_group": "P-3m1", "property": "electric field gradients and quadrupole couplings", "method": {"name": "r²SCAN+U (U = 1 eV on Pu and 1 eV on V)", "program": "dft", "known_error": "In our tests on 74 crystals, none a known magnet or with a U, 83 quadrupole couplings lay typically 10% from the measured ones, but small ones can be far off, and in four salts with nearly degenerate d orbitals Fe's Mössbauer splittings were mostly 1.6 to 3 times too large."}, "notes": ["The gradients are for atoms at rest. Vzz is the tensor's principal value of largest size. A coupling is the size of eQVzz/h, for the isotope's tabulated quadrupole moment Q (Stone, IAEA, INDC(NDS)-0833, 2021). A site's number counts its element's sites in the structure's order.", "Spin–orbit coupling is left out, which can move the gradients at and beside Pu. In our tests it moved some heavy elements' by next to nothing, and Bi's in Bi₂Se₃ by over half.", "The remaining notes are on the crystal's structure and ground state.", "With spin–orbit coupling a gap in r²SCAN+U is usually too narrow, so it needn't be nearer the real one than the gap without.", "r²SCAN+U can choose the wrong magnetic order, or give one to a crystal that really has none."], "caution": "Some of these results are doubtful; see the notes after them.", "values": {"sites": {"Rb1": {"Vzz_1e21_V_per_m2": -2.46, "asymmetry": 0.03, "isotope": "87Rb", "quadrupole_coupling_size_MHz": 7.94, "highest_NQR_line_MHz": 3.97}, "Rb2": {"Vzz_1e21_V_per_m2": 0.129, "asymmetry": 0.72, "isotope": "87Rb", "quadrupole_coupling_size_MHz": 0.415, "highest_NQR_line_MHz": 0.225}, "Pu": {"Vzz_1e21_V_per_m2": null}, "V": {"Vzz_1e21_V_per_m2": -2.21, "asymmetry": 0.08, "Vzz_axis": "along c (towards a neighbouring O)", "isotope": "51V", "quadrupole_coupling_size_MHz": 2.78, "highest_NQR_line_MHz": 0.595}, "O1": {"Vzz_1e21_V_per_m2": 0.39, "asymmetry": 0.07, "isotope": "17O", "quadrupole_coupling_size_MHz": 0.239, "highest_NQR_line_MHz": 0.072}, "O2": {"Vzz_1e21_V_per_m2": 2.15, "asymmetry": 0.81, "isotope": "17O", "quadrupole_coupling_size_MHz": 1.33, "highest_NQR_line_MHz": 0.364}}}, "structure": {"cell": {"a": 6.083, "c": 7.903}, "sites": [["Rb", "1a", 0, 0, 0], ["Rb", "2d", "1/3", "2/3", 0.3045], ["Pu", "1b", 0, 0, 0.5], ["V", "2d", "1/3", "2/3", 0.7525], ["O", "2d", "1/3", "2/3", 0.9611], ["O", "6i", 0.1782, 0.8218, 0.6767]], "relaxed_in": "r²SCAN+U (U = 1 eV on Pu and 1 eV on V)", "starting_structure": "a calculated one from the Alexandria database"}, "ground_state": {"method": "r²SCAN+U", "program": "dft", "energy_above_hull_meV_per_atom": 9, "magnetic_order": "ferromagnetic", "kind_of_order_is_decided_in_this_method": false}, "notes_on_the_results": {"notes": ["In 10²¹ V/m², Vzz comes out as +8.46 (asymmetry 0.62) at Pu. That isn't given as a value, since the f shell may be partly filled, and this calculation can't be relied on for which of its orbitals are filled.", "By Löwdin's projections, V's d orbitals hold 3.30 electrons, and dxy + dx²−y² − (dxz + dyz)/2 − dz² is −0.14, with z along the axis of Vzz. These counts move charge from anions to cations, so they compare only between sites with like neighbours, and to about 0.03 electron. A positive imbalance makes Vzz more positive, but uneven p orbitals, which aren't counted, often outweigh it.", "The gradients are those of the magnetic state, whose order, uneven filling of the orbitals or slight distortion can give a site a gradient or an asymmetry that the structure's symmetry forbids. Where it makes a site's atoms differ, the largest is given. Vzz runs from +1.93 to +2.15 at O2. An NQR line leaves out the hyperfine field of that order, which would split it.", "Where the asymmetry is near 1, Vzz's sign and axis say little.", "The remaining notes are on the crystal's structure and ground state.", "The ground state's moments on plutonium are the spins alone, without the orbital moments that spin–orbit coupling brings. The real moments on plutonium, and their order, may be quite different, or they may vanish.", "The magnetic order is undecided, since the lowest states are too close to rank with confidence.", "The gap depends on the order: in r²SCAN+U and on the same k-points, another state, with opposed spins and no net moment, has a gap that is 0.05 eV wider.", "An order of the f orbitals strains the crystal by up to 0.3% and shifts atoms by up to 0.02 Å, which is averaged out in the structure that is given.", "The electrons with a U may settle in several states, and this is the lowest that a search found in this cell."]}, "run_times": {"this_property": ["r²SCAN+U single point with electric field gradients (14 atoms, 144 k-points, spin-polarised): 18 s on 16 vCPUs (Intel Xeon).", "r²SCAN+U single point (14 atoms, 144 k-points, spin-polarised): 36 s on 16 vCPUs (Intel Xeon).", "Together these used 14 vCPU-minutes."]}}